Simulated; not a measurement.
{"formula": "AgCuZnSnTe4", "space_group": "I-4", "property": "quasiparticle band gap", "method": {"name": "G₀W₀ from HSE06 with the DFT code's correction for the incomplete basis, without phonons or spin–orbit coupling", "program": "The DFT code, with the basis correction from", "known_error": "In our tests on 40 compounds of Cu, G₀W₀ from HSE06 with the basis correction and the self-energy's diagonal alone missed 27 measured band gaps by 0.2 eV on average (by 5% in the median) and by 0.9 at worst, and was too wide in 20 and too narrow in 7. It lay from 0.15 eV above to 0.96 eV above the 13 measured optical gaps, which excitons can lower, and differed from them by 14% in the median. Spin–orbit coupling was included in 1 of those tests."}, "notes": ["Spin–orbit coupling on Sn and Te can narrow the gap by tenths of an eV or more where their p or d states form a band edge, above all a degenerate one.", "The remaining notes are on the crystal's structure and ground state.", "r²SCAN+rVV10 puts Cu's and Ag's filled d levels too high, so such a compound's gap is typically 0.6 to 1.1 eV too narrow, and can close."], "values": {"band_gap_eV": 0.65, "gap_type": "direct", "valence_top_at": "Γ", "conduction_bottom_at": "Γ", "least_direct_gap_eV": 0.65, "numerical_error_eV": 0.25, "quasiparticle_weight_at_valence_top": 0.73, "quasiparticle_weight_at_conduction_bottom": 0.75, "gap_between_the_same_states_in_HSE06_eV": 0.44, "gap_between_the_same_states_with_bare_exchange_eV": 5.4, "band_gap_with_spin_orbit_eV": null}, "structure": {"cell": {"a": 6.198, "c": 12.423}, "sites": [["Ag", "2a", 0, 0, 0], ["Cu", "2b", 0, 0, 0.5], ["Zn", "2c", 0, 0.5, 0.25], ["Sn", "2d", 0, 0.5, 0.75], ["Te", "8g", 0.2263, 0.2468, 0.3807]], "relaxed_in": "r²SCAN+rVV10", "starting_structure": "a calculated one from the Open Quantum Materials Database"}, "ground_state": {"method": "r²SCAN+rVV10", "program": "dft", "energy_above_hull_meV_per_atom": 26, "band_gap_eV": 0.0, "band_gap_with_spin_orbit_eV": 0.0, "magnetic_order": "none"}, "notes_on_the_results": {"notes": ["On 64 k-points, with the screening and the empty bands cut off at 100 eV, G₀W₀'s gap is an unconverged 0.44 eV between the final edge states. Extrapolating the mesh, from 32 and 64 points, changes that by +0.05 eV. The DFT code's own correction for the incomplete basis, taken from two further runs on that finer mesh, one without it and one with it and with the program's own choice of bands and screening cutoff, changes it by +0.15 eV. The numerical error is about ±0.25 eV, mostly from the basis. The basis's share of that error isn't measured for this crystal, but is taken as 40% of the correction, and at least 0.25 eV.", "The compact d levels of Ag, Cu and Zn converge very slowly with the basis in GW, so where they form a band edge, the gap rests on the DFT code's correction for that basis, and may be off by a few tenths of an eV. Its accuracy isn't established for Zn, where the error may be larger.", "The gap with spin–orbit coupling isn't given. The coupling's effect is taken from r²SCAN's band edges, and without a hybrid the crystal has hardly any gap.", "As is usual, this G₀W₀ takes only the self-energy's diagonal, and linearises the quasiparticle equation. The weights Z are from the runs without the basis correction.", "The DFT code gives the quasiparticle levels and their correction for the basis, and our own scripts extrapolate them in k-points and interpolate them onto a denser mesh of k-points."]}, "run_times": {"this_property": ["G₀W₀@HSE06 quasiparticle energies with their ground state (8 atoms, 32 k-points, 606 bands, 100 eV screening cutoff): 38 s on 16 vCPUs (AMD EPYC).", "G₀W₀@HSE06 quasiparticle energies with their ground state (8 atoms, 4×4×4 k-mesh, 606 bands, 100 eV screening cutoff): 36 s on 60 vCPUs (AMD EPYC).", "r²SCAN+rVV10 single point with band energies (8 atoms, 200 k-points, bands at 4 k-points): 11 s on 4 vCPUs (AMD EPYC).", "G₀W₀@HSE06 quasiparticle energies without the basis correction, with their ground state (8 atoms, 4×4×4 k-mesh, 606 bands, 100 eV screening cutoff): 12 min on 4 vCPUs (Intel Xeon).", "G₀W₀@HSE06 quasiparticle energies with the basis correction, with their ground state (8 atoms, 4×4×4 k-mesh, 372 bands, 100 eV screening cutoff): 8.2 min on 4 vCPUs (Intel Xeon).", "r²SCAN single point, 2 runs (8 atoms): 9 s (36 k-points) and 49 s (432 k-points) on 4 vCPUs (Intel Xeon).", "r²SCAN single point with band energies, 2 runs (8 atoms, 200 k-points): 33 s (bands at 18 k-points) and 54 s (bands at 143 k-points) on 4 vCPUs (Intel Xeon).", "r²SCAN single point with band energies (8 atoms, 200 k-points, bands at 476 k-points): 4 s on one H100 GPU.", "Together these used 2.3 vCPU-hours and 4 s of an H100."]}}